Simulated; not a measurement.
{"formula": "C10H12O14Y2", "space_group": "P-1", "property": "electronic permittivity and Born charges", "method": {"name": "HSE06 perturbation theory, with the ions held, on the structure from r²SCAN+rVV10", "program": "dft", "known_error": "In our tests of HSE06 on 19 crystals without moments, the electronic permittivity was typically 2% from the measured one, and at worst 35% too low, but no tested crystal was molecular or hydrogen-bonded."}, "notes": ["The indices and the reflectance, at normal incidence, hold well below the gap and above the vibrations, and the polarisability is by Clausius and Mossotti's relation. A single permittivity is a mean over directions, and the single index and the reflectance follow from the mean electronic permittivity. The principal indices are listed lowest first, and the birefringence is their spread.", "Tensors have x along a and y in the plane of a and b, and a Born tensor is that of the atom at its site's listed position, with a row for each direction of the field. An element's sites are numbered in the structure's order.", "The structure's stability wasn't tested in HSE06.", "The remaining notes are on the crystal's structure and ground state.", "The gap in r²SCAN+rVV10 is typically 20 to 30% too narrow, by our tests."], "values": {"electronic_permittivity": 2.59, "refractive_index": 1.61, "principal_refractive_indices": [1.573, 1.596, 1.656], "birefringence": 0.083, "reflectance_below_the_gap": 0.054, "electronic_polarisability_Å3_per_formula_unit": 29.9, "electronic_permittivity_tensor": [[2.5, -0.03, 0.03], [-0.03, 2.55, 0.07], [0.03, 0.07, 2.72]], "born_charges_e": [{"site": "Y", "mean": 3.92, "tensor": [[3.46, -0.34, -0.04], [-0.03, 4.12, 0], [-0.19, 0.18, 4.18]]}, {"site": "H1", "mean": 0.08, "tensor": [[0.03, 0, -0.03], [0.03, 0.12, 0.01], [-0.03, -0.01, 0.09]]}, {"site": "H2", "mean": 0.63, "tensor": [[0.31, -0.01, -0.11], [-0.03, 0.42, -0.05], [-0.07, -0.07, 1.16]]}, {"site": "H3", "mean": 0.03, "tensor": [[0, -0.02, 0.04], [0.04, 0.13, 0.04], [0.06, 0.06, -0.04]]}, {"site": "H4", "mean": 0.11, "tensor": [[0.14, 0.02, -0.06], [-0.04, 0.16, -0.09], [0, -0.1, 0.02]]}, {"site": "H5", "mean": 0.07, "tensor": [[-0.02, 0.07, -0.05], [0.03, 0.07, -0.07], [-0.05, -0.03, 0.16]]}, {"site": "H6", "mean": 0.66, "tensor": [[0.91, 0.13, 0.42], [0.21, 0.48, 0.16], [0.42, 0.12, 0.6]]}, {"site": "C1", "mean": 1.59, "tensor": [[1.34, -0.34, -0.31], [-0.53, 2.08, 1.15], [-0.43, 1.14, 1.36]]}, {"site": "C2", "mean": 1.8, "tensor": [[1.4, -0.77, -0.25], [-0.75, 1.0, -0.09], [0.01, -0.52, 2.99]]}, {"site": "C3", "mean": -0.12, "tensor": [[-0.13, 0.28, 0.04], [0.15, -0.25, -0.01], [-0.03, -0.03, 0.03]]}, {"site": "C4", "mean": 1.72, "tensor": [[1.13, 0.85, 0.5], [0.64, 1.46, -0.47], [0.5, -0.25, 2.58]]}, {"site": "C5", "mean": -0.12, "tensor": [[-0.05, -0.31, 0.18], [-0.09, -0.32, 0.03], [0.02, -0.01, 0]]}, {"site": "O1", "mean": -1.66, "tensor": [[-1.01, 0.4, -0.26], [0.3, -1.24, 0.54], [-0.65, 1.08, -2.73]]}, {"site": "O2", "mean": -1.47, "tensor": [[-1.24, 0.57, 0.46], [0.44, -1.2, -0.22], [0.78, -0.45, -1.97]]}, {"site": "O3", "mean": -1.52, "tensor": [[-1.34, 0.2, 0.03], [0.02, -1.86, -0.89], [-0.1, -0.93, -1.37]]}, {"site": "O4", "mean": -1.67, "tensor": [[-1.21, -0.41, -0.61], [-0.28, -1.13, 0.34], [-0.83, -0.14, -2.65]]}, {"site": "O5", "mean": -1.4, "tensor": [[-1.28, 0.29, 0.26], [0.63, -1.73, -0.68], [0.48, -0.67, -1.19]]}, {"site": "O6", "mean": -1.43, "tensor": [[-1.02, -0.44, -0.11], [-0.52, -1.35, 0.34], [0.18, 0.67, -1.93]]}, {"site": "O7", "mean": -1.22, "tensor": [[-1.41, -0.15, -0.08], [-0.22, -0.97, -0.03], [-0.07, -0.03, -1.29]]}]}, "structure": {"cell": {"a": 6.579, "b": 7.424, "c": 7.952, "alpha": 100.81, "beta": 102.55, "gamma": 100.72}, "sites": [["Y", "2i", 0.0375, 0.1162, 0.2988], ["H", "2i", 0.2061, 0.4861, 0.0632], ["H", "2i", 0.3686, 0.147, 0.0945], ["H", "2i", 0.3563, 0.6356, 0.9636], ["H", "2i", 0.4235, 0.6942, 0.3668], ["H", "2i", 0.4455, 0.4473, 0.7462], ["H", "2i", 0.5154, 0.2186, 0.291], ["C", "2i", 0.1215, 0.5371, 0.5162], ["C", "2i", 0.1485, 0.759, 0.0946], ["C", "2i", 0.2999, 0.6301, 0.0822], ["C", "2i", 0.3394, 0.1603, 0.7321], ["C", "2i", 0.4823, 0.6734, 0.2484], ["O", "2i", 0.0516, 0.7956, 0.9539], ["O", "2i", 0.12, 0.8227, 0.2433], ["O", "2i", 0.2014, 0.7018, 0.6127], ["O", "2i", 0.2029, 0.0919, 0.5814], ["O", "2i", 0.2191, 0.4288, 0.446], ["O", "2i", 0.3143, 0.0873, 0.859], ["O", "2i", 0.3664, 0.1773, 0.2192]], "relaxed_in": "r²SCAN+rVV10", "starting_structure": "a measured one from the Crystallography Open Database"}, "ground_state": {"method": "r²SCAN+rVV10", "program": "dft", "energy_above_hull_meV_per_atom": 83, "magnetic_order": "none"}, "run_times": {"this_property": ["HSE06 single point (38 atoms, 12 k-points): 38 s on 16 vCPUs (Intel Xeon).", "HSE06 DFPT permittivity and Born charges with their ground state (38 atoms, 12 k-points, further k-points of its own for the field's response): 2.5 min on 16 vCPUs (Intel Xeon).", "Together these used 50 vCPU-minutes."]}}